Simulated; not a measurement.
{"formula": "Ag2Au9Zn4", "space_group": "P-3m1", "property": "Mössbauer parameters", "of": {"nucleus": "197Au"}, "method": {"name": "r²SCAN", "program": "dft", "known_error": "Those of linear gold(I) were 11 to 38% too small, and those of square-planar gold(III) up to 1.9 mm/s off, most of all where the measured one is near zero."}, "notes": ["Spin–orbit coupling is left out, which can move the gradients at and beside Au. In our tests it moved some heavy elements' by next to nothing, and Bi's in Bi₂Se₃ by over half."], "caution": "Some of these results are doubtful; see the notes after them.", "values": {"sites": {"Au1": {"isomer_shift_mm_per_s": null, "quadrupole_splitting_mm_per_s": -0.83, "Vzz_1e21_V_per_m2": -7.83, "asymmetry": 0, "Vzz_axis": "along c (towards a neighbouring Au)"}, "Au2": {"isomer_shift_mm_per_s": null, "quadrupole_splitting_mm_per_s": -1.23, "Vzz_1e21_V_per_m2": -11.6, "asymmetry": 0, "Vzz_axis": "along c (towards a neighbouring Au)"}, "Au3": {"isomer_shift_mm_per_s": null, "quadrupole_splitting_mm_per_s": null}, "Au4": {"isomer_shift_mm_per_s": null, "quadrupole_splitting_mm_per_s": 0.52, "Vzz_1e21_V_per_m2": 4.87, "asymmetry": 0, "Vzz_axis": "along c (towards a neighbouring Ag)"}, "Au5": {"isomer_shift_mm_per_s": null, "quadrupole_splitting_mm_per_s": -0.26, "Vzz_1e21_V_per_m2": -2.47, "asymmetry": 0, "Vzz_axis": "along c (along its bonds to Ag and Zn)"}}}, "structure": {"cell": {"a": 4.396, "c": 15.719}, "sites": [["Ag", "2d", "1/3", "2/3", 0.2661], ["Au", "1a", 0, 0, 0], ["Au", "2c", 0, 0, 0.1793], ["Au", "2c", 0, 0, 0.3571], ["Au", "2d", "1/3", "2/3", 0.0801], ["Au", "2d", "1/3", "2/3", 0.4504], ["Zn", "2d", "1/3", "2/3", 0.6174], ["Zn", "2d", "1/3", "2/3", 0.8743]], "relaxed_in": "r²SCAN", "starting_structure": "a calculated one from the Alexandria database"}, "ground_state": {"method": "r²SCAN", "program": "dft", "energy_above_hull_meV_per_atom": 64, "magnetic_order": "none"}, "notes_on_the_results": {"notes": ["The parameters are for atoms at rest. Velocities are for the γ ray of 77.3 keV. The splitting has the sign of eQVzz, for the ground level's tabulated quadrupole moment Q of +547 mb (Stone, IAEA, INDC(NDS)-0833, 2021). A site's number counts its element's sites in the structure's order.", "At Au1 the isomer shift comes out as +0.41 mm/s.", "At Au2 the isomer shift comes out as +1.28 mm/s.", "At Au3 the isomer shift comes out as +2.20 mm/s.", "At Au3 the calculation gives a quadrupole splitting of −0.06 mm/s, from Vzz = −0.60 along c (towards a neighbouring Au) and η = 0 (a coarser mesh of k-points changes it by 0.10 mm/s), with Vzz in 10²¹ V/m². The mesh changes the quadrupole splitting by more than its size, so it isn't given as a value.", "At Au4 the isomer shift comes out as +1.10 mm/s.", "At Au4, a coarser mesh of k-points changes the quadrupole splitting by 0.08 mm/s.", "At Au5 the isomer shift comes out as +1.09 mm/s.", "At Au5, a coarser mesh of k-points changes the quadrupole splitting by 0.03 mm/s.", "By Löwdin's projections in the DFT code, Au1's d orbitals hold 9.77 electrons, and dxy + dx²−y² − (dxz + dyz)/2 − dz² is +0.01, with z along the axis of Vzz; Au2's d orbitals hold 9.79 electrons, and dxy + dx²−y² − (dxz + dyz)/2 − dz² is 0.00, with z along the axis of Vzz; Au4's d orbitals hold 9.79 electrons, and dxy + dx²−y² − (dxz + dyz)/2 − dz² is −0.02, with z along the axis of Vzz. These counts move charge from anions to cations, so they compare only between sites with like neighbours, and to about 0.03 electron. A positive imbalance makes Vzz more positive, but uneven p orbitals, which aren't counted, often outweigh it.", "The isomer shift is against a source in Pt, from the density at the nucleus by a straight line that is fitted to the measured shifts of 12 sites. It misses those by nearly a fifth of their range, so the shift isn't given as a value.", "The remaining notes are on the crystal's structure and ground state.", "The crystal's relaxation moved far from the starting structure."]}, "run_times": {"this_property": ["r²SCAN single point with electric field gradients (15 atoms, 900 k-points): 87 s on 4 vCPUs (Intel Xeon).", "r²SCAN single point with electric field gradients on a coarser k-mesh as a check (15 atoms, 450 k-points): 84 s on 4 vCPUs (Intel Xeon).", "r²SCAN single point (15 atoms, 450 k-points): 32 s on 16 vCPUs (Intel Xeon).", "Together these used 20 vCPU-minutes."]}}